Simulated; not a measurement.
{"formula": "Na3Ni(CO3)(PO4)", "space_group": "P2_1/m", "property": "magnetic ground state among collinear orders", "method": {"name": "r²SCAN+U (U = 2.4 eV on Ni)", "program": "dft", "known_error": "On oxides and halides with a U in our tests, it told rightly whether a magnet has a net moment or is an antiferromagnet in 158 of 184, missed measured ordered moments by 0.3 μB on average, and gave an order to 10 of 11 that really have none. Its competing phases and elements may have used one too. Put on one zero, their energies agreed within 0.13 meV per atom in nine of ten, but about one magnetic run in fifty ended in another state."}, "notes": ["The moments are spins alone, and a site's is that within a sphere whose radius is about 0.4 of its atom's shortest bond.", "A label such as O5 counts that element's sites, in the structure's order.", "In our tests on oxides of divalent Mn or Ni, the gap in r²SCAN with a U was mostly too narrow, by up to 1.8 eV."], "caution": "Some of these results are doubtful; see the notes after them.", "values": {"magnetic_order": "antiferromagnetic", "kind_of_order_is_decided_in_this_method": true, "net_moment_μB_per_formula_unit": 0.0, "site_moments_μB": {"Ni": [1.71, -1.71], "O5": [0.03, -0.03]}, "list_of_orders": [{"order": "the ground state's order (spins opposed in half of the Ni–Ni pairs at 4.81 Å, 3/4 at 5.09 Å and half at 7.30 Å)", "energy_meV_per_magnetic_atom": -4.0}, {"order": "spins opposed in half of the Ni–Ni pairs at 4.81 Å, 1/4 at 5.09 Å and half at 7.30 Å", "energy_meV_per_magnetic_atom": -3.9}, {"order": "spins opposed in none of the Ni–Ni pairs at 4.81 Å, all at 5.09 Å and none at 7.30 Å", "energy_meV_per_magnetic_atom": -0.5}, {"order": "spins opposed in none of the Ni–Ni pairs at 4.81 Å, all at 5.09 Å and all at 7.30 Å", "energy_meV_per_magnetic_atom": -0.5}, {"order": "spins opposed in all of the Ni–Ni pairs at 4.81 Å, half at 5.09 Å and none at 7.30 Å", "energy_meV_per_magnetic_atom": -0.4}, {"order": "parallel spins", "energy_meV_per_magnetic_atom": 0}]}, "structure": {"cell": {"a": 5.097, "b": 6.578, "c": 8.819, "beta": 90.73}, "sites": [["Na", "2e", 0.232, 0.25, 0.0817], ["Na", "4f", 0.2509, 0.5049, 0.7315], ["Ni", "2e", 0.7803, 0.25, 0.6512], ["C", "2e", 0.7249, 0.25, 0.9368], ["P", "2e", 0.2918, 0.25, 0.4152], ["O", "2e", 0.1485, 0.25, 0.5667], ["O", "2e", 0.5176, 0.25, 0.8514], ["O", "2e", 0.5916, 0.25, 0.4474], ["O", "2e", 0.7088, 0.25, 0.0814], ["O", "2e", 0.9506, 0.25, 0.8719], ["O", "4f", 0.2199, 0.0631, 0.3168]], "relaxed_in": "r²SCAN+U (U = 2.4 eV on Ni)", "starting_structure": "a calculated one from the Materials Project"}, "ground_state": {"method": "r²SCAN+U", "program": "dft", "energy_above_hull_meV_per_atom": 0}, "notes_on_the_results": {"notes": ["By their coarse meshes of k-points, the list's energies can be several meV off.", "Learned potentials relaxed some other structures of this formula and put them higher, and DFT didn't calculate them, so one may still be lower.", "Spins are opposed in half of the Ni–Ni pairs at 4.81 Å and in 3/4 at 5.09 Å. The spins form alternating (110) layers, 4.0 Å apart.", "This is the lowest state found from 11 collinear starts. The list's distances and energies, per Ni, are from rougher runs with fewer k-points, on the structure relaxed from parallel spins. With the full k-points, and relaxed only where that promised a gain, this state lies 4.0 meV per Ni below parallel spins. Relaxing this order promised next to no gain, so its structure is the one to which the parallel start relaxed. The list leaves out further states, from −0.4 up."]}}